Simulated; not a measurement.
{"formula": "Li3Rh2NpS6", "space_group": "C2/m", "property": "magnetic ground state among collinear orders", "method": {"name": "r²SCAN", "program": "dft", "known_error": "On compounds of Ce, Yb and the actinides in our tests, it told rightly whether a magnet has a net moment or is an antiferromagnet in 29 of 41, and gave moments to 30 of 43 that have no magnetic order."}, "notes": ["The moments are spins alone, and a site's is that within a sphere whose radius is about 0.4 of its atom's shortest bond.", "A label such as S1 counts that element's sites, in the structure's order.", "A partly filled 5f shell has several states in r²SCAN, and a calculation can end in one that is up to 0.1 eV per atom above the lowest, with another gap and another ranking of the magnetic orders.", "The moments on neptunium are the spins alone, without the orbital moment, which opposes the spin and is usually as large or larger. The real moments on neptunium, and their order, may be quite different, or they may vanish.", "r²SCAN puts the filled 5f levels of neptunium too high and the empty ones too low, so the real gap may be much wider than r²SCAN's."], "caution": "Some of these results are doubtful; see the notes after them.", "values": {"magnetic_order": "antiferromagnetic", "kind_of_order_is_decided_in_this_method": true, "net_moment_μB_per_formula_unit": 0.0, "site_moments_μB": {"Rh": [0.03, -0.03], "Np": [3.33, -3.33], "S1": [0.03, -0.03]}, "list_of_orders": [{"order": "the ground state's order (spins opposed in 2/3 of the Np–Np pairs at 6.18 Å, none at 6.54 Å and none at 7.46 Å)", "energy_meV_per_magnetic_atom": -9.9}, {"order": "spins opposed in 2/3 of the Np–Np pairs at 6.18 Å, none at 6.54 Å and all at 7.46 Å", "energy_meV_per_magnetic_atom": -9.4}, {"order": "spins opposed in 2/3 of the Np–Np pairs at 6.18 Å, all at 6.54 Å and none at 7.46 Å", "energy_meV_per_magnetic_atom": -8.1}, {"order": "spins opposed in 2/3 of the Np–Np pairs at 6.18 Å, all at 6.54 Å and all at 7.46 Å", "energy_meV_per_magnetic_atom": -7.3}, {"order": "parallel spins", "energy_meV_per_magnetic_atom": 0}]}, "structure": {"cell": {"a": 6.188, "b": 10.703, "c": 6.536, "beta": 108.34}, "sites": [["Li", "2a", 0, 0, 0], ["Li", "4g", 0, 0.3354, 0], ["Rh", "4h", 0, 0.1669, 0.5], ["Np", "2d", 0, 0.5, 0.5], ["S", "4i", 0.2074, 0, 0.7347], ["S", "8j", 0.2372, 0.1861, 0.2679]], "relaxed_in": "r²SCAN", "starting_structure": "a calculated one from the Alexandria database"}, "ground_state": {"method": "r²SCAN", "program": "dft", "energy_above_hull_meV_per_atom": null}, "notes_on_the_results": {"notes": ["By their coarse meshes of k-points, the list's energies can be several meV off.", "Spins are opposed in 2/3 of the Np–Np pairs at 6.18 Å and in none at 6.54 Å. The spins form alternating (010) layers, 5.4 Å apart. With its spins parallel, the net moment is 4.00 μB per formula unit, which counts the spin outside the spheres too.", "This is the lowest state found from eight collinear starts. The list's distances and energies, per Np, are from rougher runs with fewer k-points, on the structure relaxed from parallel spins. With the two compared states relaxed and with the full k-points, this state lies 10.1 meV per Np below parallel spins. The list leaves out further states.", "The gap can differ in other magnetic orders that lie close in energy.", "The f electrons can settle in several states here, and a plain start needn't reach the lowest. So after a first relaxation and search of the magnetic orders, the DFT code searched for it, on coarse settings and with no symmetry imposed. The r²SCAN structure and order were then found again, starting from that search's orbitals, which have less symmetry than the structure that is given, as the final ones may. A lower state may still exist, as in a larger cell. The starts and orders that this record tells of are the second search's. Each search of the orbitals was also tried with a negligible U, of 10⁻⁶ eV, which can change where it ends. The crystal isn't compared with competing phases, since their orbitals weren't searched in that way. The ground state wasn't run with spin–orbit coupling."]}}